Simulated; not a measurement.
{"series": "Core levels after adsorption of the compounds MCl4 on bare Cu(100)", "what_changes": "the central atom M", "about": "These values are gathered from the members' own records, and the series may have further members that aren't given here. A pair of members is compared in the methods that have both. The methods disagree on it if two put it in opposite orders, each by more than any stated margin, and it's otherwise too close to tell if one is within that margin. Signs are counted likewise. A percentage is null where the mean size is within the margin. Agreement between methods doesn't show that they're right.", "quantities": [{"quantity": "shift of the named atom's line from the free molecule's, in eV", "methods_and_checks": ["Plane-wave PAW DFT in VASP 6.6.1, as the difference of total energies with and without a core hole, corrected on a surface for the hole's periodic images. Each functional takes the same structure, which r²SCAN+rVV10 in our DFT code relaxed, mostly from a learned potential's proposal. Each element's binding energies are tied to one measured line, so the functionals' agreement on their size shows little, and it's their changes between members that test them. The runs have a frozen core, and on our test molecules r²SCAN's 2p shifts of Al, Si, P and S were on average 6 to 7% larger than all-electron PySCF's, by up to 0.6 eV, and some metals' were off by as large a share or more. A small shift whose initial- and final-state parts nearly cancel can be off by a larger one. A member with unlike atoms of an element gives the sort that its note names. Unless the quantity names an element, that atom can be of another element from one member to the next, as the one that binds comes first. Outside metals each face has its own zero, its vacuum level, so a change of binding energy between faces includes that of their potentials, and spectra wouldn't show it as it stands. Members can differ in their site and coverage, and their own records have the known errors."], "members": [{"member": "ZrCl4", "note": "3d5/2 of Zr in ZrCl4, bonded to 4 Cl, and to 5 Cu of the surface; counted from free ZrCl4's Zr bonded to 4 Cl; its sort is unchecked against measurements", "r²SCAN": -4.21, "RPBE": -4.21, "PBEsol": -3.91}, {"member": "HfCl4", "note": "4f7/2 of Hf in HfCl4, bonded to 4 Cl, and to 5 Cu of the surface; counted from free HfCl4's Hf bonded to 4 Cl; its sort is unchecked against measurements", "r²SCAN": -3.73, "RPBE": -3.73, "PBEsol": -3.48}], "agreement": {"margin": 0.1, "all methods": {"on_each_member's_sign": {"agree": 2, "disagree": 0}, "on_each_pair's_order": {"agree": 1, "disagree": 0}}, "RPBE against r²SCAN": {"on_each_member's_sign": {"agree": 2, "disagree": 0}, "on_each_pair's_order": {"agree": 1, "disagree": 0}, "mean_difference": 0.0, "mean_absolute_difference_as_percent_of_the_mean_size": 0.0, "mean_absolute_difference_in_changes_between_members_as_percent_of_their_mean_size": 0.0}, "PBEsol against r²SCAN": {"on_each_member's_sign": {"agree": 2, "disagree": 0}, "on_each_pair's_order": {"agree": 1, "disagree": 0}, "mean_difference": 0.275, "mean_absolute_difference_as_percent_of_the_mean_size": 6.9, "mean_absolute_difference_in_changes_between_members_as_percent_of_their_mean_size": 10.4}}}, {"quantity": "Cl 2p3/2 binding energy from the Fermi level, in eV", "methods_and_checks": ["Plane-wave PAW DFT in VASP 6.6.1, as the difference of total energies with and without a core hole, corrected on a surface for the hole's periodic images. Each functional takes the same structure, which r²SCAN+rVV10 in our DFT code relaxed, mostly from a learned potential's proposal. Each element's binding energies are tied to one measured line, so the functionals' agreement on their size shows little, and it's their changes between members that test them. The runs have a frozen core, and on our test molecules r²SCAN's 2p shifts of Al, Si, P and S were on average 6 to 7% larger than all-electron PySCF's, by up to 0.6 eV, and some metals' were off by as large a share or more. A small shift whose initial- and final-state parts nearly cancel can be off by a larger one. A member with unlike atoms of an element gives the sort that its note names. Unless the quantity names an element, that atom can be of another element from one member to the next, as the one that binds comes first. Outside metals each face has its own zero, its vacuum level, so a change of binding energy between faces includes that of their potentials, and spectra wouldn't show it as it stands. Members can differ in their site and coverage, and their own records have the known errors."], "members": [{"member": "ZrCl4", "note": "2p3/2 of Cl in ZrCl4, bonded to Zr, and to Cu of the surface; its sort is unchecked against measurements", "r²SCAN": 198.63, "RPBE": 198.64, "PBEsol": 198.64}, {"member": "HfCl4", "note": "2p3/2 of Cl in HfCl4, bonded to Hf, and to Cu of the surface; its sort is unchecked against measurements", "r²SCAN": 198.74, "RPBE": 198.75, "PBEsol": 198.73}], "agreement": {"margin": 0.1, "all methods": {"on_each_member's_sign": {"agree": 2, "disagree": 0}, "on_each_pair's_order": {"agree": 0, "disagree": 0, "too_close_to_tell": 1}}, "RPBE against r²SCAN": {"on_each_member's_sign": {"agree": 2, "disagree": 0}, "on_each_pair's_order": {"agree": 1, "disagree": 0}, "mean_difference": 0.01, "mean_absolute_difference_as_percent_of_the_mean_size": 0.0, "mean_absolute_difference_in_changes_between_members_as_percent_of_their_mean_size": 0.0}, "PBEsol against r²SCAN": {"on_each_member's_sign": {"agree": 2, "disagree": 0}, "on_each_pair's_order": {"agree": 0, "disagree": 0, "too_close_to_tell": 1}, "mean_difference": 0.0, "mean_absolute_difference_as_percent_of_the_mean_size": 0.0, "mean_absolute_difference_in_changes_between_members_as_percent_of_their_mean_size": 18.2}}}, {"quantity": "shift from the substrate's own line, of a surface atom that the species has changed, in eV", "methods_and_checks": ["Plane-wave PAW DFT in VASP 6.6.1, as the difference of total energies with and without a core hole, corrected on a surface for the hole's periodic images. Each functional takes the same structure, which r²SCAN+rVV10 in our DFT code relaxed, mostly from a learned potential's proposal. Each element's binding energies are tied to one measured line, so the functionals' agreement on their size shows little, and it's their changes between members that test them. The runs have a frozen core, and on our test molecules r²SCAN's 2p shifts of Al, Si, P and S were on average 6 to 7% larger than all-electron PySCF's, by up to 0.6 eV, and some metals' were off by as large a share or more. A small shift whose initial- and final-state parts nearly cancel can be off by a larger one. A member with unlike atoms of an element gives the sort that its note names. Unless the quantity names an element, that atom can be of another element from one member to the next, as the one that binds comes first. Outside metals each face has its own zero, its vacuum level, so a change of binding energy between faces includes that of their potentials, and spectra wouldn't show it as it stands. Members can differ in their site and coverage, and their own records have the known errors."], "members": [{"member": "ZrCl4", "note": "2p3/2 of surface Cu bonded to 8 Cu, and to Cl and Zr of the species; its sort is unchecked against measurements", "r²SCAN": -0.29, "RPBE": -0.3, "PBEsol": -0.3}, {"member": "HfCl4", "note": "2p3/2 of surface Cu bonded to 8 Cu, and to Cl and Hf of the species; its sort is unchecked against measurements", "r²SCAN": -0.3, "RPBE": -0.31, "PBEsol": -0.31}], "agreement": {"margin": 0.1, "all methods": {"on_each_member's_sign": {"agree": 2, "disagree": 0}, "on_each_pair's_order": {"agree": 0, "disagree": 0, "too_close_to_tell": 1}}, "RPBE against r²SCAN": {"on_each_member's_sign": {"agree": 2, "disagree": 0}, "on_each_pair's_order": {"agree": 0, "disagree": 0, "too_close_to_tell": 1}, "mean_difference": -0.01, "mean_absolute_difference_as_percent_of_the_mean_size": 3.4, "mean_absolute_difference_in_changes_between_members_as_percent_of_their_mean_size": null}, "PBEsol against r²SCAN": {"on_each_member's_sign": {"agree": 2, "disagree": 0}, "on_each_pair's_order": {"agree": 0, "disagree": 0, "too_close_to_tell": 1}, "mean_difference": -0.01, "mean_absolute_difference_as_percent_of_the_mean_size": 3.4, "mean_absolute_difference_in_changes_between_members_as_percent_of_their_mean_size": null}}}]}